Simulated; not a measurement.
{"formula": "ScNiBi", "space_group": "F-43m", "property": "phonon spectrum", "method": {"name": "harmonic phonons by finite displacements in r²SCAN", "program": "The DFT code for the forces and phonopy 4.13 for the interpolation, with our own scripts for the force constants and sums", "known_error": "In our tests of r²SCAN on insulators without moments, the highest optical frequency at Γ, without any longitudinal shift, was typically 1.3% from the measured one (91 crystals) and the entropy at 298 K 1.2% (62), with nine in ten within about 6 and 4%, but one soft polar mode was 30% too low."}, "notes": ["The force constants are from frozen waves at 6 distinct wavevectors, on a superlattice that is at least 12 Å across.", "The sums over the modes are given whether or not the crystal survives to each temperature, and leave out anharmonicity and thermal expansion.", "An instability between the calculated wavevectors could be missed, as could a weak one to a uniform strain.", "The Debye temperature is that of a Debye spectrum with the same mean frequency, and can lie far from the usual one, which rests on the sound waves.", "The dispersion's lines are in the reciprocal axes of the conventional cell, and run from Γ up to the wave that doubles the primitive cell. A point with * is interpolated, which is least sure for the lowest branches, and can make a real mode imaginary. Without the LO–TO splitting, its longitudinal modes may be too low at ζ = 0, and any interpolated point is less sure.", "The vibrations are calculated without spin–orbit coupling, which can shift them with such heavy atoms.", "The remaining notes are on the crystal's structure and ground state.", "Without spin–orbit coupling, the gap in r²SCAN of a compound of Pb, Bi or Po can be far wider than the real one, as it is in PbTe and Bi₂Te₃."], "caution": "Some of these results are doubtful; see the notes after them.", "values": {"has_imaginary_modes": false, "highest_frequency_cm-1": 243, "optical_frequencies_at_gamma_cm-1": [177, 177, 177, 221, 221, 221], "frequencies_at_zone_boundary_cm-1": {"X": [83, 83, 88, 167, 167, 193, 222, 222, 228], "L": [87, 87, 118, 166, 166, 190, 209, 209, 243]}, "dispersion_cm-1": {"(ζ, 0, 0)": {"ζ = 0": [0, 0, 0, 177, 177, 177, 221, 221, 221], "ζ = 1/4*": [32, 32, 61, 175, 177, 177, 222, 222, 224], "ζ = 1/2": [59, 59, 103, 167, 174, 174, 223, 223, 233], "ζ = 3/4*": [76, 76, 99, 170, 170, 180, 223, 223, 233], "ζ = 1": [83, 83, 88, 167, 167, 193, 222, 222, 228]}, "(ζ, ζ, 0)": {"ζ = 0": [0, 0, 0, 177, 177, 177, 221, 221, 221], "ζ = 1/4*": [45, 52, 78, 174, 175, 177, 216, 222, 231], "ζ = 1/2": [77, 88, 109, 164, 173, 185, 207, 219, 238], "ζ = 3/4*": [87, 90, 96, 165, 173, 192, 213, 218, 233], "ζ = 1": [83, 83, 88, 167, 167, 193, 222, 222, 228]}, "(ζ, ζ, ζ)": {"ζ = 0": [0, 0, 0, 177, 177, 177, 221, 221, 221], "ζ = 1/8*": [31, 31, 50, 177, 177, 177, 219, 219, 226], "ζ = 1/4*": [59, 59, 91, 174, 174, 178, 216, 216, 236], "ζ = 3/8*": [79, 79, 112, 169, 169, 184, 211, 211, 242], "ζ = 1/2": [87, 87, 118, 166, 166, 190, 209, 209, 243]}}, "density_of_states": {"bin_width_cm-1": 20, "percent_of_modes": [0, 1, 2, 6, 18, 7, 0, 0, 25, 8, 18, 14, 1]}, "mean_frequency_cm-1": 161, "mean_frequency_by_element_cm-1": {"Sc": 205, "Ni": 174, "Bi": 104}, "debye_temperature_of_the_mean_frequency_K": 309, "widest_gap_cm-1": 44, "branch_groups": [{"branches": 3, "range_cm-1": [0, 118], "kinetic_energy_percent": {"Bi": 84}}, {"branches": 3, "range_cm-1": [162, 194], "kinetic_energy_percent": {"Ni": 74, "Sc": 16, "Bi": 10}}, {"branches": 3, "range_cm-1": [207, 243], "kinetic_energy_percent": {"Sc": 78, "Ni": 16}}], "zero_point_energy_meV_per_atom": 29.9, "vibrational_free_energy_meV_per_atom": {"50 K": 29, "100 K": 26, "200 K": 7, "298 K": -24, "600 K": -159, "1000 K": -399}, "vibrational_entropy_J_per_K_mol_atoms": {"50 K": 3.3, "100 K": 11.3, "200 K": 24.8, "298 K": 34.0, "600 K": 50.9, "1000 K": 63.6}, "isochoric_heat_capacity_J_per_K_mol_atoms": {"50 K": 7.1, "100 K": 16.1, "200 K": 22.1, "298 K": 23.6, "600 K": 24.6, "1000 K": 24.8}, "isochoric_specific_heat_at_298_K_J_per_g_K": 0.226, "mean_on_site_force_constant_N_per_m": {"Sc": 116, "Ni": 109, "Bi": 156}, "rms_displacement_along_one_axis_at_298_K_Å": {"Sc": 0.077, "Ni": 0.078, "Bi": 0.07}, "rms_displacement_along_one_axis_at_0_K_Å": {"Sc": 0.045, "Ni": 0.042, "Bi": 0.03}}, "structure": {"cell": {"a": 6.21}, "sites": [["Sc", "4a", 0, 0, 0], ["Ni", "4c", 0.25, 0.25, 0.25], ["Bi", "4b", 0.5, 0.5, 0.5]], "relaxed_in": "r²SCAN", "starting_structure": "a calculated one from the Materials Project"}, "ground_state": {"method": "r²SCAN", "program": "dft", "energy_above_hull_meV_per_atom": 0, "magnetic_order": "none"}, "notes_on_the_results": {"notes": ["With so small a gap the electrons are smeared by 0.15 eV, as a metal's are, which can put some of them across it.", "The band gap in r²SCAN is too small for Born charges, so the LO–TO splitting is left out near Γ, and the top of each band of modes may be too low. So may the highest frequency, and any gap between the bands may be too wide or not be real.", "The zone's boundary is listed only where a wave doubles the cell. The softest mode there has 86% of its kinetic energy on Bi, and moves the atoms mostly across the wavevector. Bi moves furthest."]}, "run_times": {"this_property": ["r²SCAN single point (3 atoms, 3,456 k-points): 13 s on 4 vCPUs (AMD EPYC).", "r²SCAN single point, 14 runs: from 23 s (3 atoms, 3,456 k-points) to 3.3 min (12 atoms, 864 k-points) on 16 vCPUs (AMD EPYC), summing to 21 min.", "phonopy, phonon spectrum and thermal properties from given force constants (3 atoms): 2 s on 4 vCPUs (AMD EPYC).", "phonopy, phonon density of states from given force constants (3 atoms): 2 s on 4 vCPUs (AMD EPYC).", "phonopy, phonon dispersion from given force constants (3 atoms): 2 s on 4 vCPUs (AMD EPYC).", "Together these used 5.7 vCPU-hours."]}}